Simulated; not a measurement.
{"formula": "BaZnOTe", "space_group": "P6_3mc", "property": "orbital make-up of the electronic states", "method": {"name": "r²SCAN+rVV10, with Löwdin's projections of the states", "program": "our DFT code", "known_error": "In our tests on 61 crystals, our DFT code and VASP agreed within 0.05 eV on a centre and 1 point on a share nine times in ten, but another choice of orbitals often changes a share by 10 to 60% of itself, and typically moves a centre by 0.1 eV, or by 0.3 for an early metal's d and 0.7 for a metal's p."}, "notes": ["Our DFT code projects the states on free atoms' orbitals, made orthogonal by Löwdin's method, and our own script averages over energy, so counts and shares are approximate.", "A shell's centre is the mean energy of the middle 80% of its filled states, over all its element's atoms, and its marks are the means around their 10% and 90% points. Its count includes its share of the bonds, so a formally empty shell has one too.", "What a shell has below the lowest energy that is counted, as in the 2s bands of N, O and F, is left out, so its count can be short.", "In our tests against measurement (in arXiv:1505.05245 and arXiv:2007.11150), r²SCAN put the d states of Zn and Cd 1.6 to 3.2 eV too high.", "Energies are from the valence-band top, and states are counted down to −12 eV, or −17 for Ba 5p, Zn 3d and Te 5s. A shell may have gaps between its marks, so its centre is a mean and needn't be a level. Weight in a distant band can pull a mark far out, and the centre too.", "The shares of the highest filled and the lowest empty state are means over any states that are degenerate with them. Those within 0.3 eV can differ, since a flatter band nearby can outweigh that state.", "The empty d shell of Ba is projected on for the shares, and not for the counts.", "The d shell of Ba is wide enough to take in part of the neighbours' states, so its weight in the filled states can be too high.", "These states are calculated without spin–orbit coupling, which would split Ba 5p and Te 5p.", "The remaining notes are on the crystal's structure and ground state.", "The gap of an oxide of Zn, Cd, In or tetravalent Sn in r²SCAN+rVV10 is often half the real one.", "With spin–orbit coupling a gap in r²SCAN+rVV10 is usually too narrow, so it needn't be nearer the real one than the gap without."], "caution": "Some of these results are doubtful; see the notes after them.", "values": {"filled_shells": {"Ba 5p": {"electrons_per_atom": 5.9, "centre_eV": -11.76, "lower_mark_eV": -12.1, "upper_mark_eV": -10.8}, "Zn 3d": {"electrons_per_atom": 9.9, "centre_eV": -6.39, "lower_mark_eV": -6.5, "upper_mark_eV": -6.0}, "O 2p": {"electrons_per_atom": 5.4, "centre_eV": -2.01, "lower_mark_eV": -4.4, "upper_mark_eV": -0.9}, "Te 5s": {"electrons_per_atom": 1.9, "centre_eV": -10.62, "lower_mark_eV": -11.4, "upper_mark_eV": -8.4}, "Te 5p": {"electrons_per_atom": 5.1, "centre_eV": -1.96, "lower_mark_eV": -4.5, "upper_mark_eV": -0.7}}, "shares_within_0.3_eV_of_the_valence_band_top_percent": {"Te 5p": 86, "O 2p": 6, "Zn 3d": 4, "Ba 5d": 1, "the rest": 3}, "shares_within_0.3_eV_of_the_conduction_band_bottom_percent": {"Ba 5d": 26, "Te 5p": 11, "Te 5s": 9, "O 2p": 2, "the rest": 51}, "shares_of_the_highest_filled_state_percent": {"Te 5p": 87, "O 2p": 7, "Zn 3d": 4, "the rest": 2}, "shares_of_the_lowest_empty_state_percent": {"Te 5s": 24, "Ba 5d": 13, "Te 5p": 7, "O 2p": 6, "the rest": 51}}, "structure": {"cell": {"a": 4.306, "c": 12.624}, "sites": [["Ba", "2b", "1/3", "2/3", 0], ["Zn", "2b", "1/3", "2/3", 0.3008], ["O", "2b", "1/3", "2/3", 0.4503], ["Te", "2a", 0, 0, 0.2207]], "relaxed_in": "r²SCAN+rVV10", "starting_structure": "a calculated one from the Open Quantum Materials Database"}, "ground_state": {"method": "r²SCAN+rVV10", "program": "our DFT code", "energy_above_hull_meV_per_atom": 48, "magnetic_order": "none"}, "notes_on_the_results": {"notes": ["The highest energy at which Ba 5p holds most of the states is −11.18 eV, with no empty range between that and the next filled states.", "The rest of the states lies in shells that aren't named, such as most elements' outer s, or in no orbital, as between the atoms. At the conduction-band bottom it is so large that the named shells are a poor description. Most metals' empty p shells aren't projected on, so their neighbours' counts and shares take in part of that weight.", "The remaining notes are on the crystal's structure and ground state.", "The crystal's relaxation began in space group Cmc2_1 with 8 atoms in the primitive cell, and ended within 0.03 Å of the higher symmetry of space group P6_3mc.", "Another structure of this formula, one from Alexandria in space group P6_3mc too but with its atoms arranged differently, lies 14 meV per atom below the crystal."]}, "run_times": {"this_property": ["Our DFT code, r²SCAN+rVV10 single point with density of states, 2 runs (8 atoms, 147 k-points, 1,125-point k-mesh for the density of states): 30 to 32 s each on 16 vCPUs (AMD EPYC).", "Of these, the runs added for the analysis of the shells (methods run: r²SCAN+rVV10) used 8.5 vCPU-minutes.", "Of these, the runs added for the analysis of the band edges (methods run: r²SCAN+rVV10) used 8.0 vCPU-minutes.", "A calculation may also rest on runs that weren't added for it."]}}